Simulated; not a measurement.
{"film": "amorphous GeSe₂", "guest": "Ir", "method": "Plane-wave PAW DFT in our DFT code, at Γ, in fixed periodic cells with one added atom of the guest. Many starts were proposed by a learned potential, and r²SCAN found every structure here, with a cutoff of 330 eV, coarse grids and a held total spin. Energies are single points at those structures, with a free spin and the program's search for lower electronic states, in r²SCAN, r²SCAN+rVV10 and PBEsol at 570 eV, and in HSE06 and DD-PBE0 at 510 eV. (The cutoffs are smooth, and the program's warnings quote their upper ends, 10% higher.) Another method may prefer another site, spin or path than r²SCAN's. DD-PBE0 is PBE0 with 1/ε∞ of exact exchange, here 0.18. A full shell with a wide gap was tested for a magnetic state only in r²SCAN. There is no spin–orbit coupling, and no thermal or zero-point term. A cell's highest filled and lowest empty Kohn–Sham levels are given where they lie at the guest, shifted for its images, which can put them outside the gap.", "cells": "The film is modelled by 6 periodic cells, with no surface, which were chosen from 10 for a low energy and a wide gap. First a learned NEP potential quenched them from the melt at a median rate of about 0.5 K/ps under 0.3 GPa, and the learned PET-MAD-S 1.6 annealed those. r²SCAN, in an earlier build of our DFT code, then aged each by keeping whichever of over 100 local disturbances lowered it, and r²SCAN+rVV10 relaxed it to zero stress. This record uses 3 of them. ", "check_against_measurements": "We found no measured energy of solution or charge level to check these against. In As₂Se₃, cells with Cu, Ag or Au are stablest at −1 at mid-gap, while tracers of all three drift as about +1 in the real glass. In HSE06, +1 lies under 0.1 eV higher (4% of the gap or less). The guest's Bader charge is nearly the same at both, so the glass holds the two further electrons. Ten ions' bonds in silica, two silicate glasses and As₂Se₃ were a mean of 3.7% from those in X-ray absorption, and mostly too long, which missed our mark of 3%. The measured ions have compensating charges nearby, which these lack, and six are in a glass of another composition.", "known_errors": "Cells scatter by a median 0.14 eV, and in 10 trials another seed's first search moved the stablest energy by a mean of 0.15 eV (each about 6% of a typical one), and at worst by 0.65 eV. In cells four times as large, 9 energies at charge +1 moved by a mean of 0.02 eV (about 1%), 16 at +2 by 0.10 eV (2%), and 10 at higher charges by 0.25 eV (5%), and at worst by 0.53 eV. About a tenth of charged sites have a potential that is centred away from the guest, and can be further off. VASP's r²SCAN, at the same structures, differed from 21 energies of solution by a mean of 0.04 eV (1.5%). A search twice as hard found a site over 0.1 eV lower for 16 of 81 charges, and ended that much higher for 3. Real films have rarer and deeper sites, and other defects, than a few small cells do, and their density may differ.", "film_alone": {"atoms_in_a_cell": {"Ge": 34, "Se": 68}, "density_g_per_cm3": 4.15, "r²SCAN_permittivity_at_Γ_as_a_median_of_three_cells": {"static": 7.86, "optical": 5.7}, "flaws_summed_over_these_cells": {"Ge with 2 bonds": 5, "Ge with 3 bonds": 3, "Se with 3 bonds": 4, "Se with 1 bonds": 1}}, "definitions": "An energy of solution is that of moving one atom from its own crystal (fcc Ir, relaxed in each semilocal method on a dense mesh), or from the vacuum, to the lowest site found in a cell. Any electrons go to or from the middle of that method's gap. A real contact sets another Fermi level, and each eV higher adds the charge × 1 eV, so a negative energy needn't mean that the metal dissolves. A charge is the whole cell's, and needn't be the guest's oxidation state. Its images are corrected by Kumagai and Oba's scheme. Charges from −1 to +3 were tried. A learned potential relaxed over 100 starts in a cell, in its voids and its bonds, and at each charge r²SCAN relaxed the lowest few and some others. In cell 3 r²SCAN also started from low sites found there for Os. The guest replaces no atom, so a slow reaction with the film could end lower. A charge has values only if r²SCAN leaves no loose electron, hole or spin in the film in at least half of the cells, though the film's own bonds may take up or give a pair of electrons. A level under 0 or over the gap lies in a band. Two of the film's atoms count as bonded up to 0.33 Å over their covalent radii's sum, unless both are Si, Ge, B or P and they share two or more N, O or C neighbours. A bond is listed as broken or made only if their distance also changes by over 0.5 Å, and a metal's contacts with metals, Si or Ge aren't listed.", "stablest_charge_at_mid-gap": {"r²SCAN": "0", "r²SCAN+rVV10": "0", "PBEsol": "+1", "HSE06": "+1", "DD-PBE0": "+1"}, "its_mean_energy_of_solution_eV": {"from_its_crystal": {"r²SCAN": -0.51, "r²SCAN+rVV10": -0.43, "PBEsol": -0.5}, "from_the_free_atom": {"r²SCAN": -7.61, "r²SCAN+rVV10": -8.01, "PBEsol": -8.88, "HSE06": -7.21, "DD-PBE0": -7.32}}, "references'_moments_μB": {"the_free_atom": 3.0}, "methods_agree_on": {"the_stablest_charge": false, "the_sign_from_its_crystal": true, "the_sign_from_the_free_atom": true}, "by_charge": {"−1": {"mean_from_its_crystal_eV": {"r²SCAN": -0.5, "r²SCAN+rVV10": -0.43, "PBEsol": -0.4}, "mean_from_the_free_atom_eV": {"r²SCAN": -7.6, "r²SCAN+rVV10": -8.0, "PBEsol": -8.78, "HSE06": -7.14, "DD-PBE0": -7.25}, "r²SCAN_lowest_sites": {"cell 1": {"from_its_crystal_eV": -0.35, "charge_correction_in_that_eV": 0.17, "film's_bonds_changed": {"broken": {"Ge–Se": 1}}, "neighbours_Å": "Ge 2.32, Se 2.44, Ge 2.46, Se 2.47, Se 2.61", "guest's_Bader_charge_e": -0.29, "cell's_moment_μB": 0, "atoms_within_3.6_Å_of_the_guest_xyz": "Ge -2.30 -0.29 0.01; Se 0.29 -2.41 0.28; Ge -0.35 0.21 2.43; Se 0.00 2.44 -0.37; Se 1.39 -0.02 -2.21; Se -2.14 -1.39 -2.20; Ge -0.86 0.69 -3.23"}, "cell 2": {"charge_correction_in_that_eV": 0.15, "film's_bonds_changed": {"broken": {"Ge–Se": 5, "Se–Se": 1}, "made": {"Ge–Se": 4}}, "neighbours_Å": "Ge 2.37, Ge 2.41, Se 2.44, Se 2.51, Se 2.52, Se 2.58", "guest's_Bader_charge_e": -0.09, "cell's_moment_μB": 0, "highest_filled_level": {"share_on_the_guest": 0.09}, "atoms_within_3.6_Å_of_the_guest_xyz": "Ge -1.12 -2.09 -0.03; Ge -0.26 0.14 2.39; Se 2.32 -0.69 0.35; Se -2.10 1.35 0.24; Se 0.98 2.28 -0.43; Se 0.43 -0.50 -2.49; Ge 2.55 -1.34 -2.01"}, "cell 3": {"from_its_crystal_eV": -0.67, "charge_correction_in_that_eV": 0.15, "film's_bonds_changed": {"broken": {"Ge–Se": 3, "Se–Se": 1}, "made": {"Ge–Se": 2}}, "neighbours_Å": "Ge 2.42, Se 2.48, Se 2.49, Se 2.57, Se 2.58, Se 2.62", "guest's_Bader_charge_e": 0.11, "cell's_moment_μB": 0, "highest_filled_level": {"share_on_the_guest": 0.2}, "atoms_within_3.6_Å_of_the_guest_xyz": "Ge -1.10 2.07 0.59; Se -1.57 -1.42 1.29; Se -1.63 -0.15 -1.87; Se 1.31 -1.90 -1.13; Se 1.50 1.55 -1.41; Se 1.80 0.14 1.90; Ge -0.76 -2.24 -2.33; Ge 3.13 1.24 0.17"}}}, "0": {"mean_from_its_crystal_eV": {"r²SCAN": -0.51, "r²SCAN+rVV10": -0.43, "PBEsol": -0.44}, "mean_from_the_free_atom_eV": {"r²SCAN": -7.61, "r²SCAN+rVV10": -8.01, "PBEsol": -8.81, "HSE06": -7.19, "DD-PBE0": -7.3}, "r²SCAN_lowest_sites": {"cell 1": {"from_its_crystal_eV": -0.57, "film's_bonds_changed": {"broken": {"Ge–Se": 1}}, "neighbours_Å": "Ge 2.35, Ge 2.39, Se 2.43, Se 2.48, Se 2.58", "guest's_Bader_charge_e": -0.24, "cell's_moment_μB": 1.0, "guest's_Hirshfeld_moment_μB": 0.21, "atoms_within_3.6_Å_of_the_guest_xyz": "Ge -2.33 -0.28 -0.10; Ge -0.31 0.28 2.35; Se 0.19 -2.41 0.17; Se -0.04 2.47 -0.25; Se 1.24 0.06 -2.26; Se -2.24 -1.39 -2.28; Ge -1.02 0.72 -3.28"}, "cell 2": {"from_its_crystal_eV": -0.46, "film's_bonds_changed": {"broken": {"Ge–Se": 5}, "made": {"Ge–Se": 5}}, "neighbours_Å": "Ge 2.37, Ge 2.41, Se 2.44, Se 2.46, Se 2.54, Se 2.56", "guest's_Bader_charge_e": -0.1, "cell's_moment_μB": 1.0, "guest's_Hirshfeld_moment_μB": 0.01, "lowest_empty_level": {"share_on_the_guest": 0.02}, "atoms_within_3.6_Å_of_the_guest_xyz": "Ge -1.14 -2.08 0.04; Ge -0.40 0.22 2.37; Se 2.31 -0.64 0.49; Se -1.84 1.42 -0.81; Se 0.82 2.38 -0.38; Se 0.51 -0.61 -2.44; Ge 2.62 -1.35 -1.84"}, "cell 3": {"from_its_crystal_eV": -0.49, "film's_bonds_changed": {"broken": {"Ge–Se": 3, "Se–Se": 1}, "made": {"Ge–Se": 2}}, "neighbours_Å": "Ge 2.43, Se 2.49, Se 2.50, Se 2.54, Se 2.57, Se 2.58", "guest's_Bader_charge_e": 0.1, "cell's_moment_μB": 1.0, "guest's_Hirshfeld_moment_μB": 0.03, "highest_filled_level": {"share_on_the_guest": 0.05}, "lowest_empty_level": {"share_on_the_guest": 0.05}, "atoms_within_3.6_Å_of_the_guest_xyz": "Ge -1.07 2.10 0.58; Se -1.80 -1.43 0.96; Se -1.84 -0.30 -1.67; Se 1.46 1.53 -1.42; Se 1.78 0.17 1.85; Se 1.31 -1.89 -1.17; Ge -0.74 -2.30 -2.36; Ge 3.15 1.25 0.13"}}}, "+1": {"mean_from_its_crystal_eV": {"r²SCAN": -0.41, "r²SCAN+rVV10": -0.34, "PBEsol": -0.5}, "mean_from_the_free_atom_eV": {"r²SCAN": -7.51, "r²SCAN+rVV10": -7.92, "PBEsol": -8.88, "HSE06": -7.21, "DD-PBE0": -7.32}, "r²SCAN_lowest_sites": {"cell 1": {"from_its_crystal_eV": -0.84, "charge_correction_in_that_eV": 0.12, "film's_bonds_changed": {"broken": {"Ge–Se": 2}, "made": {"Ge–Se": 1}}, "neighbours_Å": "Ge 2.35, Ge 2.38, Se 2.43, Se 2.50, Se 2.58", "guest's_Bader_charge_e": -0.21, "cell's_moment_μB": 0, "highest_filled_level": {"share_on_the_guest": 0.22}, "atoms_within_3.6_Å_of_the_guest_xyz": "Ge -2.33 -0.29 -0.21; Ge -0.39 0.34 2.33; Se 0.21 -2.41 0.21; Se -0.06 2.48 -0.29; Se 1.17 0.01 -2.30; Se -2.25 -1.42 -2.36; Ge -1.41 -2.69 1.91; Ge -1.08 0.69 -3.36"}, "cell 2": {"from_its_crystal_eV": -0.3, "charge_correction_in_that_eV": 0.14, "film's_bonds_changed": {"broken": {"Ge–Se": 5}, "made": {"Ge–Se": 4}}, "neighbours_Å": "Ge 2.37, Ge 2.42, Se 2.43, Se 2.47, Se 2.56, Se 2.57", "guest's_Bader_charge_e": -0.11, "cell's_moment_μB": 0, "highest_filled_level": {"share_on_the_guest": 0.1}, "atoms_within_3.6_Å_of_the_guest_xyz": "Ge -1.11 -2.09 0.04; Ge -0.43 0.22 2.37; Se 2.30 -0.61 0.51; Se -1.76 1.54 -0.78; Se 0.55 -0.56 -2.44; Se 0.44 2.49 -0.43; Ge 2.66 -1.29 -1.83"}, "cell 3": {"from_its_crystal_eV": -0.08, "charge_correction_in_that_eV": 0.19, "film's_bonds_changed": {"broken": {"Ge–Se": 3}, "made": {"Ge–Se": 2}}, "neighbours_Å": "Ge 2.43, Se 2.51, Se 2.51, Se 2.52, Se 2.55, Se 2.58", "guest's_Bader_charge_e": 0.09, "cell's_moment_μB": 0, "lowest_empty_level": {"share_on_the_guest": 0.12}, "atoms_within_3.6_Å_of_the_guest_xyz": "Ge -1.07 2.11 0.56; Se 1.42 1.51 -1.42; Se 1.73 0.21 1.81; Se -2.04 -0.50 -1.39; Se -1.95 -1.45 0.79; Se 1.26 -1.93 -1.16; Ge 3.15 1.28 0.11; Ge -0.76 -2.41 -2.35"}}}, "+2": {"mean_from_its_crystal_eV": {"r²SCAN": 0.69, "r²SCAN+rVV10": 0.75, "PBEsol": 0.37}, "mean_from_the_free_atom_eV": {"r²SCAN": -6.41, "r²SCAN+rVV10": -6.83, "PBEsol": -8.01, "HSE06": -6.06, "DD-PBE0": -6.19}, "r²SCAN_lowest_sites": {"cell 1": {"from_its_crystal_eV": 0.21, "charge_correction_in_that_eV": 0.51, "film's_bonds_changed": {"broken": {"Ge–Se": 2}, "made": {"Ge–Se": 1}}, "neighbours_Å": "Ge 2.38, Se 2.39, Ge 2.40, Se 2.46, Se 2.59", "guest's_Bader_charge_e": -0.16, "cell's_moment_μB": 1.0, "guest's_Hirshfeld_moment_μB": 0.24, "lowest_empty_level": {"share_on_the_guest": 0.21}, "atoms_within_3.6_Å_of_the_guest_xyz": "Ge -2.36 -0.30 -0.21; Se 0.21 -2.37 0.21; Ge -0.41 0.34 2.34; Se -0.10 2.44 -0.30; Se 1.17 -0.01 -2.31; Se -2.25 -1.44 -2.35"}, "cell 2": {"from_its_crystal_eV": 0.91, "charge_correction_in_that_eV": 0.58, "film's_bonds_changed": {"broken": {"Ge–Se": 5}, "made": {"Ge–Se": 4}}, "neighbours_Å": "Ge 2.37, Se 2.43, Ge 2.45, Se 2.48, Se 2.51, Se 2.57", "guest's_Bader_charge_e": -0.11, "cell's_moment_μB": 1.0, "guest's_Hirshfeld_moment_μB": 0.11, "lowest_empty_level": {"share_on_the_guest": 0.09}, "atoms_within_3.6_Å_of_the_guest_xyz": "Ge -1.15 -2.07 0.17; Se 2.28 -0.62 0.55; Ge -0.43 0.24 2.40; Se -1.80 1.52 -0.76; Se 0.44 -0.82 -2.33; Se 0.37 2.51 -0.43; Ge 2.68 -1.41 -1.73"}, "cell 3": {"from_its_crystal_eV": 0.95, "charge_correction_in_that_eV": 0.6, "film's_bonds_changed": {"broken": {"Se–Se": 1}}, "neighbours_Å": "Se 2.44, Se 2.48, Se 2.50, Se 2.53, Se 2.55, Se 2.58", "guest's_Bader_charge_e": 0.3, "cell's_moment_μB": 1.0, "guest's_Hirshfeld_moment_μB": 0.14, "highest_filled_level": {"share_on_the_guest": 0.14}, "lowest_empty_level": {"share_on_the_guest": 0.12}, "atoms_within_3.6_Å_of_the_guest_xyz": "Se 0.72 1.94 -1.30; Se -1.46 0.99 1.73; Se -2.08 -0.07 -1.38; Se 1.72 0.65 1.74; Se 1.17 -1.36 -1.81; Se -0.59 -2.25 1.11; Ge -1.08 -1.59 -2.78; Ge 2.77 1.96 -0.01; Ge 0.37 -3.41 -0.80"}}}}, "charges_with_no_value": {"+3": "In r²SCAN a hole lies in the film, or in a new bond between its anions, in most or all of the cells."}, "doubts": ["Some of these results are doubtful; see the notes after them."], "notes_on_the_results": {"doubts": ["At charge −1 in cell 1, the guest binds to or undoes a flaw of the cell's own (Ge with 2 bonds), which may hold some of the charge, and may be rarer in a real film.", "At charge −1 in cell 2, the guest binds to or undoes a flaw of the cell's own (Ge with 3 bonds, Se with 3 bonds), which may hold some of the charge, and may be rarer in a real film.", "At charge −1 in cell 3, the guest binds to or undoes a flaw of the cell's own (Se with 1 bonds, Se with 3 bonds), which may hold some of the charge, and may be rarer in a real film.", "At charge 0 in cell 1, the guest binds to or undoes a flaw of the cell's own (Ge with 2 bonds), which may hold some of the charge, and may be rarer in a real film.", "At charge 0 in cell 2, the guest binds to or undoes a flaw of the cell's own (Ge with 2 bonds, Ge with 3 bonds, Se with 3 bonds), which may hold some of the charge, and may be rarer in a real film.", "At charge 0 in cell 3, the guest binds to or undoes a flaw of the cell's own (Se with 1 bonds, Se with 3 bonds), which may hold some of the charge, and may be rarer in a real film.", "At charge +1 in cell 1, the guest binds to or undoes a flaw of the cell's own (Ge with 2 bonds), which may hold some of the charge, and may be rarer in a real film.", "At charge +1 in cell 2, the guest binds to or undoes a flaw of the cell's own (Ge with 2 bonds, Ge with 3 bonds, Se with 3 bonds), which may hold some of the charge, and may be rarer in a real film.", "At charge +1 in cell 3, the guest binds to or undoes a flaw of the cell's own (Se with 1 bonds, Se with 3 bonds), which may hold some of the charge, and may be rarer in a real film.", "At charge +2 in cell 1, the guest binds to or undoes a flaw of the cell's own (Ge with 2 bonds), which may hold some of the charge, and may be rarer in a real film.", "At charge +2 in cell 2, the guest binds to or undoes a flaw of the cell's own (Ge with 2 bonds, Ge with 3 bonds, Se with 3 bonds), which may hold some of the charge, and may be rarer in a real film.", "At charge +2 in cell 3, the guest binds to or undoes a flaw of the cell's own (Se with 1 bonds), which may hold some of the charge, and may be rarer in a real film."]}, "run_times": ["the guest's starting places, by geometry alone, 3 runs: 11 to 13 s each on 4 vCPUs (AMD EPYC).", "relaxations with a learned potential, and not DFT, 30 runs (103 atoms): 4 to 19 s each on one shared H100.", "relaxations at each charge, in r²SCAN at the searches' cutoff, in our DFT code, 3 runs (103 atoms): 6,098 to 13,697 s each on 16 vCPUs (Intel Xeon 6975P-C, Intel Xeon Platinum 8488C).", "single points in r²SCAN, then r²SCAN+rVV10, then PBEsol, with the search for lower states, in our DFT code, 15 runs (102 to 103 atoms): 239 to 1,314 s each on 8 vCPUs (AMD EPYC, AMD EPYC 9755, Intel Xeon).", "single points in HSE06, then DD-PBE0, with the search for lower states, in our DFT code, 3 runs (102 atoms): 45 to 49 s each on one H200.", "relaxations of the film with the guest taken out, in r²SCAN at the searches' cutoff, in our DFT code, 3 runs (102 atoms): 1,073 to 2,260 s each on 4 vCPUs (AMD EPYC 9755, Intel Xeon).", "single points in r²SCAN, with the search for lower states, in our DFT code, 3 runs (102 atoms): 409 to 556 s each on 8 vCPUs (AMD EPYC, AMD EPYC 9755).", "single points in HSE06, then DD-PBE0, with the search for lower states, in our DFT code, 12 runs (103 atoms): 48 to 62 s each on one H100.", "relaxations at each charge, in r²SCAN at the searches' cutoff, in our DFT code, 6 runs (103 atoms): 435 to 6,637 s each on 4 vCPUs (AMD EPYC 9755).", "the free atom in r²SCAN, in our DFT code (1 atoms): 272 s on 8 vCPUs (AMD EPYC).", "the free atom in r²SCAN+rVV10, in our DFT code (1 atoms): 353 s on 8 vCPUs (AMD EPYC).", "the free atom in PBEsol, in our DFT code (1 atoms): 389 s on 8 vCPUs (AMD EPYC).", "the free atom in HSE06, in our DFT code (1 atoms): 138 s on 8 vCPUs (AMD EPYC).", "the free atom in DD-PBE0, in our DFT code (1 atoms): 111 s on 8 vCPUs (AMD EPYC).", "the guest's own crystal, relaxed in r²SCAN, in our DFT code (1 atoms): 13 s on 8 vCPUs (AMD EPYC).", "the guest's own crystal, relaxed in r²SCAN+rVV10, in our DFT code (1 atoms): 15 s on 8 vCPUs (AMD EPYC).", "the guest's own crystal, relaxed in PBEsol, in our DFT code (1 atoms): 10 s on 8 vCPUs (AMD EPYC)."]}